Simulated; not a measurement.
{"series": "On HfF₄(100), a compound of Si hands one Cl to one Hf atom, and leaves with one of the surface's halogen atoms", "what_changes": "the ligands that stay", "about": "These values are gathered from the members' own records, and the series may have further members that aren't given here. A pair of members is compared in the methods that have both. The methods disagree on it if two put it in opposite orders, each by more than any stated margin, and it's otherwise too close to tell if one is within that margin. Signs are counted likewise. A percentage is null where the mean size is within the margin. Agreement between methods doesn't show that they're right.", "quantities": [{"quantity": "the barrier from the lowest earlier minimum on the surface to the saddle, in eV", "methods_and_checks": ["A model of a step in thermal atomic layer etching. Materials and reagents are varied systematically, so this pair needn't be a known or workable etch. A star marks what is bound to the surface. Each gas is the one written molecule, though some would condense or form dimers, as those of Al and Ga do strongly. Plane-wave PAW DFT on slabs in the DFT code, with no zero-point terms. A learned potential proposed the structures, r²SCAN+rVV10 converged them, and any other method is a single point on those. This sort missed our check against the temperatures at which chlorosilanes begin to exchange Cl for F on fluoride powders, which tests only an order. Over 14 cases, the path's highest point over the free reagent in r²SCAN+rVV10 put 16 of 22 like pairs (73%) in the measured order, where the mark was 75% and chance gives 50%. No other reagent or sort of surface was tested. Si(CH₃)₄, which doesn't react, lay above SiCl₄ on 5 of the 5 fluorides that have both values, where the mark was 5 of 6. No single step's measured barrier was found. RPBE has no dispersion term, so can put a state that dispersion binds, as it does a large adsorbed molecule, far too high. The methods' agreement is therefore also counted without it. A search with twice the effort and another seed led DFT to a highest saddle or a product over 0.1 eV lower in 8 of 28 repeated cases (by up to 1.19 eV), and to another sort of outcome in 3. On bare oxides alone, it found a lower one in 4 of 7. "], "members": [{"member": "SiCl(CH₃)₃", "note": "F* + SiCl(CH₃)₃ → Cl* + SiF(CH₃)₃. Si goes to a terminal F of the same Hf atom.", "r²SCAN+rVV10": 1.0, "HSE06-D3(BJ)": 1.0, "rev-vdW-DF2": 0.95, "RPBE": 0.85, "ωB97M-V": 0.99}, {"member": "SiCl₂(CH₃)₂", "note": "F* + SiCl₂(CH₃)₂ → Cl* + SiFCl(CH₃)₂. Si goes to a terminal F of the same Hf atom.", "r²SCAN+rVV10": 0.9, "HSE06-D3(BJ)": 0.9, "rev-vdW-DF2": 0.84, "RPBE": 0.82, "ωB97M-V": 0.91}, {"member": "SiCl₃(CH₃)", "note": "F* + SiCl₃(CH₃) → Cl* + SiFCl₂(CH₃). Si goes to a terminal F of the same Hf atom.", "r²SCAN+rVV10": 0.86, "HSE06-D3(BJ)": 0.85, "rev-vdW-DF2": 0.8, "RPBE": 0.8, "ωB97M-V": 0.87}, {"member": "SiCl₄", "note": "F* + SiCl₄ → Cl* + SiFCl₃. Si goes to a terminal F of the same Hf atom.", "r²SCAN+rVV10": 0.85, "HSE06-D3(BJ)": 0.83, "rev-vdW-DF2": 0.8, "RPBE": 0.8, "ωB97M-V": 0.86}, {"member": "SiHCl(CH₃)₂", "note": "F* + SiHCl(CH₃)₂ → Cl* + SiHF(CH₃)₂. Si goes to a terminal F of the same Hf atom.", "r²SCAN+rVV10": 0.85, "HSE06-D3(BJ)": 0.84, "rev-vdW-DF2": 0.8, "RPBE": 0.76, "ωB97M-V": 0.86}], "agreement": {"margin": 0.03, "all methods but RPBE": {"on_each_member's_sign": {"agree": 5, "disagree": 0}, "on_each_pair's_order": {"agree": 7, "disagree": 0, "too_close_to_tell": 3}}, "all methods": {"on_each_member's_sign": {"agree": 5, "disagree": 0}, "on_each_pair's_order": {"agree": 4, "disagree": 0, "too_close_to_tell": 6}}, "HSE06-D3(BJ) against r²SCAN+rVV10": {"on_each_member's_sign": {"agree": 5, "disagree": 0}, "on_each_pair's_order": {"agree": 7, "disagree": 0, "too_close_to_tell": 3}, "mean_difference": -0.008, "mean_absolute_difference_as_percent_of_the_mean_size": 0.9, "mean_absolute_difference_in_changes_between_members_as_percent_of_their_mean_size": 14.3}, "rev-vdW-DF2 against r²SCAN+rVV10": {"on_each_member's_sign": {"agree": 5, "disagree": 0}, "on_each_pair's_order": {"agree": 7, "disagree": 0, "too_close_to_tell": 3}, "mean_difference": -0.054, "mean_absolute_difference_as_percent_of_the_mean_size": 6.1, "mean_absolute_difference_in_changes_between_members_as_percent_of_their_mean_size": 8.6}, "ωB97M-V against r²SCAN+rVV10": {"on_each_member's_sign": {"agree": 5, "disagree": 0}, "on_each_pair's_order": {"agree": 7, "disagree": 0, "too_close_to_tell": 3}, "mean_difference": 0.006, "mean_absolute_difference_as_percent_of_the_mean_size": 1.1, "mean_absolute_difference_in_changes_between_members_as_percent_of_their_mean_size": 11.4}, "RPBE against r²SCAN+rVV10": {"on_each_member's_sign": {"agree": 5, "disagree": 0}, "on_each_pair's_order": {"agree": 4, "disagree": 0, "too_close_to_tell": 6}, "mean_difference": -0.086, "mean_absolute_difference_as_percent_of_the_mean_size": 9.6, "mean_absolute_difference_in_changes_between_members_as_percent_of_their_mean_size": 65.7}}}, {"quantity": "the largest rise on the whole way from the reactants to the products, any desorption included, in eV", "methods_and_checks": ["A model of a step in thermal atomic layer etching. Materials and reagents are varied systematically, so this pair needn't be a known or workable etch. A star marks what is bound to the surface. Each gas is the one written molecule, though some would condense or form dimers, as those of Al and Ga do strongly. Plane-wave PAW DFT on slabs in the DFT code, with no zero-point terms. A learned potential proposed the structures, r²SCAN+rVV10 converged them, and any other method is a single point on those. This sort missed our check against the temperatures at which chlorosilanes begin to exchange Cl for F on fluoride powders, which tests only an order. Over 14 cases, the path's highest point over the free reagent in r²SCAN+rVV10 put 16 of 22 like pairs (73%) in the measured order, where the mark was 75% and chance gives 50%. No other reagent or sort of surface was tested. Si(CH₃)₄, which doesn't react, lay above SiCl₄ on 5 of the 5 fluorides that have both values, where the mark was 5 of 6. No single step's measured barrier was found. RPBE has no dispersion term, so can put a state that dispersion binds, as it does a large adsorbed molecule, far too high. The methods' agreement is therefore also counted without it. A search with twice the effort and another seed led DFT to a highest saddle or a product over 0.1 eV lower in 8 of 28 repeated cases (by up to 1.19 eV), and to another sort of outcome in 3. On bare oxides alone, it found a lower one in 4 of 7. "], "members": [{"member": "SiCl(CH₃)₃", "note": "F* + SiCl(CH₃)₃ → Cl* + SiF(CH₃)₃. Si goes to a terminal F of the same Hf atom. In r²SCAN+rVV10 it is the leaving molecule's desorption (with any later settling of the surface), after the exchange, from the most strongly bound state that a separate search found, into which no path was calculated. Along the path alone it's 1.00 eV.", "r²SCAN+rVV10": 1.35, "HSE06-D3(BJ)": 1.27, "rev-vdW-DF2": 1.08, "RPBE": 1.06, "ωB97M-V": 1.38}, {"member": "SiCl₂(CH₃)₂", "note": "F* + SiCl₂(CH₃)₂ → Cl* + SiFCl(CH₃)₂. Si goes to a terminal F of the same Hf atom. In r²SCAN+rVV10 it is the leaving molecule's desorption (with any later settling of the surface), after the exchange, from the most strongly bound state that a separate search found, into which no path was calculated. Along the path alone it's 0.90 eV.", "r²SCAN+rVV10": 1.14, "HSE06-D3(BJ)": 1.08, "rev-vdW-DF2": 0.89, "RPBE": 1.19, "ωB97M-V": 1.18}, {"member": "SiCl₃(CH₃)", "note": "F* + SiCl₃(CH₃) → Cl* + SiFCl₂(CH₃). Si goes to a terminal F of the same Hf atom. In r²SCAN+rVV10 it is the leaving molecule's desorption (with any later settling of the surface), after the exchange, from the most strongly bound state that a separate search found, into which no path was calculated. Along the path alone it's 0.86 eV.", "r²SCAN+rVV10": 0.97, "HSE06-D3(BJ)": 0.89, "rev-vdW-DF2": 0.8, "RPBE": 1.32, "ωB97M-V": 0.98}, {"member": "SiCl₄", "note": "F* + SiCl₄ → Cl* + SiFCl₃. Si goes to a terminal F of the same Hf atom.", "r²SCAN+rVV10": 0.85, "HSE06-D3(BJ)": 0.83, "rev-vdW-DF2": 0.8, "RPBE": 1.44, "ωB97M-V": 0.86}, {"member": "SiHCl(CH₃)₂", "note": "F* + SiHCl(CH₃)₂ → Cl* + SiHF(CH₃)₂. Si goes to a terminal F of the same Hf atom. In r²SCAN+rVV10 it is the leaving molecule's desorption (with any later settling of the surface), after the exchange, from the most strongly bound state that a separate search found, into which no path was calculated. Along the path alone it's 0.90 eV.", "r²SCAN+rVV10": 1.23, "HSE06-D3(BJ)": 1.15, "rev-vdW-DF2": 0.98, "RPBE": 1.0, "ωB97M-V": 1.27}], "agreement": {"margin": 0.03, "all methods but RPBE": {"on_each_member's_sign": {"agree": 5, "disagree": 0}, "on_each_pair's_order": {"agree": 9, "disagree": 0, "too_close_to_tell": 1}}, "all methods": {"on_each_member's_sign": {"agree": 5, "disagree": 0}, "on_each_pair's_order": {"agree": 1, "disagree": 9}}, "HSE06-D3(BJ) against r²SCAN+rVV10": {"on_each_member's_sign": {"agree": 5, "disagree": 0}, "on_each_pair's_order": {"agree": 10, "disagree": 0}, "mean_difference": -0.064, "mean_absolute_difference_as_percent_of_the_mean_size": 5.8, "mean_absolute_difference_in_changes_between_members_as_percent_of_their_mean_size": 11.1}, "rev-vdW-DF2 against r²SCAN+rVV10": {"on_each_member's_sign": {"agree": 5, "disagree": 0}, "on_each_pair's_order": {"agree": 9, "disagree": 0, "too_close_to_tell": 1}, "mean_difference": -0.198, "mean_absolute_difference_as_percent_of_the_mean_size": 17.9, "mean_absolute_difference_in_changes_between_members_as_percent_of_their_mean_size": 41.3}, "ωB97M-V against r²SCAN+rVV10": {"on_each_member's_sign": {"agree": 5, "disagree": 0}, "on_each_pair's_order": {"agree": 10, "disagree": 0}, "mean_difference": 0.026, "mean_absolute_difference_as_percent_of_the_mean_size": 2.3, "mean_absolute_difference_in_changes_between_members_as_percent_of_their_mean_size": 7.1}, "RPBE against r²SCAN+rVV10": {"on_each_member's_sign": {"agree": 5, "disagree": 0}, "on_each_pair's_order": {"agree": 1, "disagree": 9}, "mean_difference": 0.094, "mean_absolute_difference_as_percent_of_the_mean_size": 27.3, "mean_absolute_difference_in_changes_between_members_as_percent_of_their_mean_size": 185.7}}}, {"quantity": "the saddle's energy from the gas, in eV", "methods_and_checks": ["A model of a step in thermal atomic layer etching. Materials and reagents are varied systematically, so this pair needn't be a known or workable etch. A star marks what is bound to the surface. Each gas is the one written molecule, though some would condense or form dimers, as those of Al and Ga do strongly. Plane-wave PAW DFT on slabs in the DFT code, with no zero-point terms. A learned potential proposed the structures, r²SCAN+rVV10 converged them, and any other method is a single point on those. This sort missed our check against the temperatures at which chlorosilanes begin to exchange Cl for F on fluoride powders, which tests only an order. Over 14 cases, the path's highest point over the free reagent in r²SCAN+rVV10 put 16 of 22 like pairs (73%) in the measured order, where the mark was 75% and chance gives 50%. No other reagent or sort of surface was tested. Si(CH₃)₄, which doesn't react, lay above SiCl₄ on 5 of the 5 fluorides that have both values, where the mark was 5 of 6. No single step's measured barrier was found. RPBE has no dispersion term, so can put a state that dispersion binds, as it does a large adsorbed molecule, far too high. The methods' agreement is therefore also counted without it. A search with twice the effort and another seed led DFT to a highest saddle or a product over 0.1 eV lower in 8 of 28 repeated cases (by up to 1.19 eV), and to another sort of outcome in 3. On bare oxides alone, it found a lower one in 4 of 7. "], "members": [{"member": "SiCl(CH₃)₃", "note": "F* + SiCl(CH₃)₃ → Cl* + SiF(CH₃)₃. Si goes to a terminal F of the same Hf atom.", "r²SCAN+rVV10": -0.13, "HSE06-D3(BJ)": -0.07, "rev-vdW-DF2": 0.05, "RPBE": 1.06, "ωB97M-V": -0.19}, {"member": "SiCl₂(CH₃)₂", "note": "F* + SiCl₂(CH₃)₂ → Cl* + SiFCl(CH₃)₂. Si goes to a terminal F of the same Hf atom.", "r²SCAN+rVV10": -0.06, "HSE06-D3(BJ)": -0.01, "rev-vdW-DF2": 0.12, "RPBE": 1.19, "ωB97M-V": -0.08}, {"member": "SiCl₃(CH₃)", "note": "F* + SiCl₃(CH₃) → Cl* + SiFCl₂(CH₃). Si goes to a terminal F of the same Hf atom.", "r²SCAN+rVV10": 0.09, "HSE06-D3(BJ)": 0.13, "rev-vdW-DF2": 0.26, "RPBE": 1.32, "ωB97M-V": 0.08}, {"member": "SiCl₄", "note": "F* + SiCl₄ → Cl* + SiFCl₃. Si goes to a terminal F of the same Hf atom.", "r²SCAN+rVV10": 0.24, "HSE06-D3(BJ)": 0.27, "rev-vdW-DF2": 0.42, "RPBE": 1.44, "ωB97M-V": 0.24}, {"member": "SiHCl(CH₃)₂", "note": "F* + SiHCl(CH₃)₂ → Cl* + SiHF(CH₃)₂. Si goes to a terminal F of the same Hf atom.", "r²SCAN+rVV10": -0.17, "HSE06-D3(BJ)": -0.12, "rev-vdW-DF2": 0.0, "RPBE": 1.0, "ωB97M-V": -0.2}], "agreement": {"margin": 0.03, "all methods but RPBE": {"on_each_member's_sign": {"agree": 2, "disagree": 2, "too_close_to_tell": 1}, "on_each_pair's_order": {"agree": 9, "disagree": 0, "too_close_to_tell": 1}}, "all methods": {"on_each_member's_sign": {"agree": 2, "disagree": 3}, "on_each_pair's_order": {"agree": 9, "disagree": 0, "too_close_to_tell": 1}}, "HSE06-D3(BJ) against r²SCAN+rVV10": {"on_each_member's_sign": {"agree": 4, "disagree": 0, "too_close_to_tell": 1}, "on_each_pair's_order": {"agree": 10, "disagree": 0}, "mean_difference": 0.046, "mean_absolute_difference_as_percent_of_the_mean_size": 33.3, "mean_absolute_difference_in_changes_between_members_as_percent_of_their_mean_size": 6.7}, "rev-vdW-DF2 against r²SCAN+rVV10": {"on_each_member's_sign": {"agree": 2, "disagree": 2, "too_close_to_tell": 1}, "on_each_pair's_order": {"agree": 10, "disagree": 0}, "mean_difference": 0.176, "mean_absolute_difference_as_percent_of_the_mean_size": 127.5, "mean_absolute_difference_in_changes_between_members_as_percent_of_their_mean_size": 2.9}, "ωB97M-V against r²SCAN+rVV10": {"on_each_member's_sign": {"agree": 5, "disagree": 0}, "on_each_pair's_order": {"agree": 9, "disagree": 0, "too_close_to_tell": 1}, "mean_difference": -0.024, "mean_absolute_difference_as_percent_of_the_mean_size": 17.4, "mean_absolute_difference_in_changes_between_members_as_percent_of_their_mean_size": 13.5}, "RPBE against r²SCAN+rVV10": {"on_each_member's_sign": {"agree": 2, "disagree": 3}, "on_each_pair's_order": {"agree": 10, "disagree": 0}, "mean_difference": 1.21, "mean_absolute_difference_as_percent_of_the_mean_size": 875.4, "mean_absolute_difference_in_changes_between_members_as_percent_of_their_mean_size": 19.2}}}, {"quantity": "the adsorption energy, in eV", "methods_and_checks": ["A model of a step in thermal atomic layer etching. Materials and reagents are varied systematically, so this pair needn't be a known or workable etch. A star marks what is bound to the surface. Each gas is the one written molecule, though some would condense or form dimers, as those of Al and Ga do strongly. Plane-wave PAW DFT on slabs in the DFT code, with no zero-point terms. A learned potential proposed the structures, r²SCAN+rVV10 converged them, and any other method is a single point on those. This sort missed our check against the temperatures at which chlorosilanes begin to exchange Cl for F on fluoride powders, which tests only an order. Over 14 cases, the path's highest point over the free reagent in r²SCAN+rVV10 put 16 of 22 like pairs (73%) in the measured order, where the mark was 75% and chance gives 50%. No other reagent or sort of surface was tested. Si(CH₃)₄, which doesn't react, lay above SiCl₄ on 5 of the 5 fluorides that have both values, where the mark was 5 of 6. No single step's measured barrier was found. RPBE has no dispersion term, so can put a state that dispersion binds, as it does a large adsorbed molecule, far too high. The methods' agreement is therefore also counted without it. A search with twice the effort and another seed led DFT to a highest saddle or a product over 0.1 eV lower in 8 of 28 repeated cases (by up to 1.19 eV), and to another sort of outcome in 3. On bare oxides alone, it found a lower one in 4 of 7. "], "members": [{"member": "SiCl(CH₃)₃", "note": "F* + SiCl(CH₃)₃ → Cl* + SiF(CH₃)₃.", "r²SCAN+rVV10": -1.13, "HSE06-D3(BJ)": -1.08, "rev-vdW-DF2": -0.9, "RPBE": 0.21, "ωB97M-V": -1.18}, {"member": "SiCl₂(CH₃)₂", "note": "F* + SiCl₂(CH₃)₂ → Cl* + SiFCl(CH₃)₂.", "r²SCAN+rVV10": -0.96, "HSE06-D3(BJ)": -0.9, "rev-vdW-DF2": -0.72, "RPBE": 0.37, "ωB97M-V": -0.99}, {"member": "SiCl₃(CH₃)", "note": "F* + SiCl₃(CH₃) → Cl* + SiFCl₂(CH₃).", "r²SCAN+rVV10": -0.77, "HSE06-D3(BJ)": -0.72, "rev-vdW-DF2": -0.54, "RPBE": 0.52, "ωB97M-V": -0.79}, {"member": "SiCl₄", "note": "F* + SiCl₄ → Cl* + SiFCl₃.", "r²SCAN+rVV10": -0.6, "HSE06-D3(BJ)": -0.57, "rev-vdW-DF2": -0.38, "RPBE": 0.64, "ωB97M-V": -0.62}, {"member": "SiHCl(CH₃)₂", "note": "F* + SiHCl(CH₃)₂ → Cl* + SiHF(CH₃)₂.", "r²SCAN+rVV10": -1.02, "HSE06-D3(BJ)": -0.95, "rev-vdW-DF2": -0.79, "RPBE": 0.24, "ωB97M-V": -1.06}], "agreement": {"margin": 0.03, "all methods but RPBE": {"on_each_member's_sign": {"agree": 5, "disagree": 0}, "on_each_pair's_order": {"agree": 10, "disagree": 0}}, "all methods": {"on_each_member's_sign": {"agree": 0, "disagree": 5}, "on_each_pair's_order": {"agree": 9, "disagree": 0, "too_close_to_tell": 1}}, "HSE06-D3(BJ) against r²SCAN+rVV10": {"on_each_member's_sign": {"agree": 5, "disagree": 0}, "on_each_pair's_order": {"agree": 10, "disagree": 0}, "mean_difference": 0.052, "mean_absolute_difference_as_percent_of_the_mean_size": 5.8, "mean_absolute_difference_in_changes_between_members_as_percent_of_their_mean_size": 6.9}, "rev-vdW-DF2 against r²SCAN+rVV10": {"on_each_member's_sign": {"agree": 5, "disagree": 0}, "on_each_pair's_order": {"agree": 10, "disagree": 0}, "mean_difference": 0.23, "mean_absolute_difference_as_percent_of_the_mean_size": 25.7, "mean_absolute_difference_in_changes_between_members_as_percent_of_their_mean_size": 3.1}, "ωB97M-V against r²SCAN+rVV10": {"on_each_member's_sign": {"agree": 5, "disagree": 0}, "on_each_pair's_order": {"agree": 10, "disagree": 0}, "mean_difference": -0.032, "mean_absolute_difference_as_percent_of_the_mean_size": 3.6, "mean_absolute_difference_in_changes_between_members_as_percent_of_their_mean_size": 6.1}, "RPBE against r²SCAN+rVV10": {"on_each_member's_sign": {"agree": 0, "disagree": 5}, "on_each_pair's_order": {"agree": 9, "disagree": 0, "too_close_to_tell": 1}, "mean_difference": 1.29, "mean_absolute_difference_as_percent_of_the_mean_size": 144.2, "mean_absolute_difference_in_changes_between_members_as_percent_of_their_mean_size": 20.6}}}, {"quantity": "the reaction energy, in eV", "methods_and_checks": ["A model of a step in thermal atomic layer etching. Materials and reagents are varied systematically, so this pair needn't be a known or workable etch. A star marks what is bound to the surface. Each gas is the one written molecule, though some would condense or form dimers, as those of Al and Ga do strongly. Plane-wave PAW DFT on slabs in the DFT code, with no zero-point terms. A learned potential proposed the structures, r²SCAN+rVV10 converged them, and any other method is a single point on those. This sort missed our check against the temperatures at which chlorosilanes begin to exchange Cl for F on fluoride powders, which tests only an order. Over 14 cases, the path's highest point over the free reagent in r²SCAN+rVV10 put 16 of 22 like pairs (73%) in the measured order, where the mark was 75% and chance gives 50%. No other reagent or sort of surface was tested. Si(CH₃)₄, which doesn't react, lay above SiCl₄ on 5 of the 5 fluorides that have both values, where the mark was 5 of 6. No single step's measured barrier was found. RPBE has no dispersion term, so can put a state that dispersion binds, as it does a large adsorbed molecule, far too high. The methods' agreement is therefore also counted without it. A search with twice the effort and another seed led DFT to a highest saddle or a product over 0.1 eV lower in 8 of 28 repeated cases (by up to 1.19 eV), and to another sort of outcome in 3. On bare oxides alone, it found a lower one in 4 of 7. "], "members": [{"member": "SiCl(CH₃)₃", "note": "F* + SiCl(CH₃)₃ → Cl* + SiF(CH₃)₃.", "r²SCAN+rVV10": -0.16, "HSE06-D3(BJ)": -0.15, "rev-vdW-DF2": -0.11, "RPBE": 0.01, "ωB97M-V": -0.16}, {"member": "SiCl₂(CH₃)₂", "note": "F* + SiCl₂(CH₃)₂ → Cl* + SiFCl(CH₃)₂.", "r²SCAN+rVV10": -0.23, "HSE06-D3(BJ)": -0.22, "rev-vdW-DF2": -0.17, "RPBE": -0.05, "ωB97M-V": -0.23}, {"member": "SiCl₃(CH₃)", "note": "F* + SiCl₃(CH₃) → Cl* + SiFCl₂(CH₃).", "r²SCAN+rVV10": -0.28, "HSE06-D3(BJ)": -0.27, "rev-vdW-DF2": -0.22, "RPBE": -0.09, "ωB97M-V": -0.28}, {"member": "SiCl₄", "note": "F* + SiCl₄ → Cl* + SiFCl₃.", "r²SCAN+rVV10": -0.3, "HSE06-D3(BJ)": -0.29, "rev-vdW-DF2": -0.23, "RPBE": -0.1, "ωB97M-V": -0.3}, {"member": "SiHCl(CH₃)₂", "note": "F* + SiHCl(CH₃)₂ → Cl* + SiHF(CH₃)₂.", "r²SCAN+rVV10": -0.15, "HSE06-D3(BJ)": -0.15, "rev-vdW-DF2": -0.11, "RPBE": 0.03, "ωB97M-V": -0.16}], "agreement": {"margin": 0.03, "all methods but RPBE": {"on_each_member's_sign": {"agree": 5, "disagree": 0}, "on_each_pair's_order": {"agree": 8, "disagree": 0, "too_close_to_tell": 2}}, "all methods": {"on_each_member's_sign": {"agree": 3, "disagree": 0, "too_close_to_tell": 2}, "on_each_pair's_order": {"agree": 8, "disagree": 0, "too_close_to_tell": 2}}, "HSE06-D3(BJ) against r²SCAN+rVV10": {"on_each_member's_sign": {"agree": 5, "disagree": 0}, "on_each_pair's_order": {"agree": 8, "disagree": 0, "too_close_to_tell": 2}, "mean_difference": 0.008, "mean_absolute_difference_as_percent_of_the_mean_size": 3.6, "mean_absolute_difference_in_changes_between_members_as_percent_of_their_mean_size": 4.8}, "rev-vdW-DF2 against r²SCAN+rVV10": {"on_each_member's_sign": {"agree": 5, "disagree": 0}, "on_each_pair's_order": {"agree": 8, "disagree": 0, "too_close_to_tell": 2}, "mean_difference": 0.056, "mean_absolute_difference_as_percent_of_the_mean_size": 25.0, "mean_absolute_difference_in_changes_between_members_as_percent_of_their_mean_size": 16.7}, "ωB97M-V against r²SCAN+rVV10": {"on_each_member's_sign": {"agree": 5, "disagree": 0}, "on_each_pair's_order": {"agree": 8, "disagree": 0, "too_close_to_tell": 2}, "mean_difference": -0.002, "mean_absolute_difference_as_percent_of_the_mean_size": 0.9, "mean_absolute_difference_in_changes_between_members_as_percent_of_their_mean_size": 4.8}, "RPBE against r²SCAN+rVV10": {"on_each_member's_sign": {"agree": 3, "disagree": 0, "too_close_to_tell": 2}, "on_each_pair's_order": {"agree": 8, "disagree": 0, "too_close_to_tell": 2}, "mean_difference": 0.184, "mean_absolute_difference_as_percent_of_the_mean_size": 82.1, "mean_absolute_difference_in_changes_between_members_as_percent_of_their_mean_size": 16.7}}}]}